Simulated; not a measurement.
{"formula": "ScPd2Zn9", "space_group": "R-3m", "property": "Bader charges", "method": {"name": "r²SCAN, with Bader's analysis of the density", "program": "our DFT code", "known_error": "In our tests on over 100 crystals, our DFT code's and VASP's mean charges of an element differed by 0.01 e in the median, and by about 0.3 e at most, in perchlorates, where our DFT code's match a calculation with all the electrons."}, "notes": ["Sites are numbered by element in the order of the structure's list, and are given only where an element's atoms differ by 0.05 e or more.", "A Bader charge is not an oxidation state: in a salt it's usually smaller, and in an alloy it also counts how the atoms share the space.", "Our own script averages the atoms' charges, and gives any maximum of the density on a bond between two like atoms of a non-metal or metalloid to those atoms.", "Electrons between the atoms, as in an electride, count as an atom's unless the density has a maximum there."], "values": {"mean_charges_e": {"Sc": 1.55, "Pd": -0.44, "Zn": -0.07}, "charges_of_unlike_sites_e": {"Zn1": 0.14, "Zn2": -0.43, "Zn3": 0.01}, "mean_basin_volumes_Å3": {"Sc": 12.3, "Pd": 19.1, "Zn": 13.9}}, "structure": {"cell": {"a": 4.996, "c": 24.387}, "sites": [["Sc", "3a", 0, 0, 0], ["Pd", "6c", 0, 0, 0.1399], ["Zn", "3b", 0, 0, 0.5], ["Zn", "6c", 0, 0, 0.3336], ["Zn", "18h", 0.1632, 0.8368, 0.2453]], "relaxed_in": "r²SCAN", "starting_structure": "a calculated one from the Alexandria database"}, "ground_state": {"method": "r²SCAN", "program": "our DFT code", "energy_above_hull_meV_per_atom": 81, "magnetic_order": "none"}, "run_times": {"this_property": ["Our DFT code, r²SCAN single point with Bader charges (12 atoms, 500 k-points): 27 s on 4 vCPUs (AMD EPYC)."]}}